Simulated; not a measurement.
{"formula": "Nb2RhIrGe2", "space_group": "Pm", "property": "electric field gradients and quadrupole couplings", "method": {"name": "r²SCAN", "program": "dft", "known_error": "These runs use's own PAW data, which differ from the ground state's."}, "notes": ["The gradients are for atoms at rest. Vzz is the tensor's principal value of largest size. A coupling is the size of eQVzz/h, for the isotope's tabulated quadrupole moment Q (Stone, IAEA, INDC(NDS)-0833, 2021). A site's number counts its element's sites in the structure's order.", "Spin–orbit coupling is left out, which can move the gradients at and beside Ir. In our tests it moved some heavy elements' by next to nothing, and Bi's in Bi₂Se₃ by over half.", "The remaining notes are on the crystal's structure and ground state.", "In an intermetallic compound, boride, carbide or silicide of a transition metal, the gap in r²SCAN can be too wide as well as too narrow."], "caution": "Some of these results are doubtful; see the notes after them.", "values": {"sites": {"Nb1": {"Vzz_1e21_V_per_m2": 0.058, "asymmetry": 0.07, "isotope": "93Nb", "quadrupole_coupling_size_MHz": 0.451, "highest_NQR_line_MHz": 0.075}, "Nb2": {"Vzz_1e21_V_per_m2": 1.21, "asymmetry": 0.96, "isotope": "93Nb", "quadrupole_coupling_size_MHz": 9.39, "highest_NQR_line_MHz": 1.44}, "Nb3": {"Vzz_1e21_V_per_m2": 1.22, "asymmetry": 0.06, "isotope": "93Nb", "quadrupole_coupling_size_MHz": 9.41, "highest_NQR_line_MHz": 1.57}, "Nb4": {"Vzz_1e21_V_per_m2": 1.21, "asymmetry": 0.01, "isotope": "93Nb", "quadrupole_coupling_size_MHz": 9.36, "highest_NQR_line_MHz": 1.56}, "Nb5": {"Vzz_1e21_V_per_m2": 1.27, "asymmetry": 0.93, "isotope": "93Nb", "quadrupole_coupling_size_MHz": 9.84, "highest_NQR_line_MHz": 1.52}, "Nb6": {"Vzz_1e21_V_per_m2": 1.21, "asymmetry": 0.0, "isotope": "93Nb", "quadrupole_coupling_size_MHz": 9.33, "highest_NQR_line_MHz": 1.55}, "Nb7": {"Vzz_1e21_V_per_m2": -1.19, "asymmetry": 0.0, "isotope": "93Nb", "quadrupole_coupling_size_MHz": 9.21, "highest_NQR_line_MHz": 1.54}, "Nb8": {"Vzz_1e21_V_per_m2": 1.28, "asymmetry": 0.89, "isotope": "93Nb", "quadrupole_coupling_size_MHz": 9.9, "highest_NQR_line_MHz": 1.54}, "Rh1": {"Vzz_1e21_V_per_m2": 0.32, "asymmetry": 0.38}, "Rh2": {"Vzz_1e21_V_per_m2": -0.47, "asymmetry": 0.46}, "Rh3": {"Vzz_1e21_V_per_m2": 0.31, "asymmetry": 0.49}, "Rh4": {"Vzz_1e21_V_per_m2": -0.31, "asymmetry": 0.71}, "Ir1": {"Vzz_1e21_V_per_m2": 0.95, "asymmetry": 0.58, "Vzz_axis": "along its bonds to Ge and Nb", "isotope": "191Ir", "quadrupole_coupling_size_MHz": 18.8, "highest_NQR_line_MHz": 9.91}, "Ir2": {"Vzz_1e21_V_per_m2": -0.76, "asymmetry": 0.55, "Vzz_axis": "at 51° to its shortest bond (to Ge)", "isotope": "191Ir", "quadrupole_coupling_size_MHz": 14.9, "highest_NQR_line_MHz": 7.82}, "Ir3": {"Vzz_1e21_V_per_m2": -0.86, "asymmetry": 0.08, "Vzz_axis": "at 42° to its shortest bond (to Nb)", "isotope": "191Ir", "quadrupole_coupling_size_MHz": 16.9, "highest_NQR_line_MHz": 8.47}, "Ir4": {"Vzz_1e21_V_per_m2": 0.93, "asymmetry": 0.6, "Vzz_axis": "along its bonds to Ge and Nb", "isotope": "191Ir", "quadrupole_coupling_size_MHz": 18.4, "highest_NQR_line_MHz": 9.76}, "Ge1": {"Vzz_1e21_V_per_m2": -0.75, "asymmetry": 0.01, "isotope": "73Ge", "quadrupole_coupling_size_MHz": 3.56, "highest_NQR_line_MHz": 0.594}, "Ge2": {"Vzz_1e21_V_per_m2": 0.89, "asymmetry": 0.06, "isotope": "73Ge", "quadrupole_coupling_size_MHz": 4.23, "highest_NQR_line_MHz": 0.704}, "Ge3": {"Vzz_1e21_V_per_m2": -0.95, "asymmetry": 0.93, "isotope": "73Ge", "quadrupole_coupling_size_MHz": 4.49, "highest_NQR_line_MHz": 0.694}, "Ge4": {"Vzz_1e21_V_per_m2": 0.82, "asymmetry": 0.97, "isotope": "73Ge", "quadrupole_coupling_size_MHz": 3.88, "highest_NQR_line_MHz": 0.593}, "Ge5": {"Vzz_1e21_V_per_m2": 0.94, "asymmetry": 0.24, "isotope": "73Ge", "quadrupole_coupling_size_MHz": 4.45, "highest_NQR_line_MHz": 0.738}, "Ge6": {"Vzz_1e21_V_per_m2": -0.87, "asymmetry": 0.91, "isotope": "73Ge", "quadrupole_coupling_size_MHz": 4.12, "highest_NQR_line_MHz": 0.638}, "Ge7": {"Vzz_1e21_V_per_m2": 0.087, "asymmetry": 0.13, "isotope": "73Ge", "quadrupole_coupling_size_MHz": 0.413, "highest_NQR_line_MHz": 0.069}, "Ge8": {"Vzz_1e21_V_per_m2": 0.96, "asymmetry": 0.05, "isotope": "73Ge", "quadrupole_coupling_size_MHz": 4.56, "highest_NQR_line_MHz": 0.76}}}, "structure": {"cell": {"a": 7.304, "b": 4.217, "c": 13.985, "beta": 100.03}, "sites": [["Nb", "1a", 0, 0, 0], ["Nb", "1a", 0.2487, 0, 0.7499], ["Nb", "1a", 0.4988, 0, 0.5003], ["Nb", "1a", 0.7496, 0, 0.2488], ["Nb", "1b", 0.0014, 0.5, 0.5005], ["Nb", "1b", 0.2494, 0.5, 0.2487], ["Nb", "1b", 0.5001, 0.5, 0.0007], ["Nb", "1b", 0.7515, 0.5, 0.7508], ["Rh", "1a", 0.1872, 0, 0.5628], ["Rh", "1a", 0.6876, 0, 0.0617], ["Rh", "1a", 0.9376, 0, 0.8131], ["Rh", "1b", 0.1868, 0.5, 0.0617], ["Ir", "1a", 0.4374, 0, 0.3122], ["Ir", "1b", 0.4376, 0.5, 0.813], ["Ir", "1b", 0.688, 0.5, 0.5628], ["Ir", "1b", 0.9373, 0.5, 0.3124], ["Ge", "1a", 0.1252, 0, 0.3756], ["Ge", "1a", 0.3744, 0, 0.1236], ["Ge", "1a", 0.6265, 0, 0.8756], ["Ge", "1a", 0.8766, 0, 0.626], ["Ge", "1b", 0.1237, 0.5, 0.8753], ["Ge", "1b", 0.3736, 0.5, 0.625], ["Ge", "1b", 0.6249, 0.5, 0.375], ["Ge", "1b", 0.8745, 0.5, 0.1236]], "relaxed_in": "r²SCAN", "starting_structure": "a calculated one from the Open Quantum Materials Database"}, "ground_state": {"method": "r²SCAN", "program": "dft", "energy_above_hull_meV_per_atom": 3, "magnetic_order": "none"}, "notes_on_the_results": {"notes": ["By Löwdin's projections in the DFT code, Ir1's d orbitals hold 7.93 electrons, and dxy + dx²−y² − (dxz + dyz)/2 − dz² is +0.01, with z along the axis of Vzz; Ir3's d orbitals hold 7.92 electrons, and dxy + dx²−y² − (dxz + dyz)/2 − dz² is 0.00, with z along the axis of Vzz; Ir4's d orbitals hold 7.93 electrons, and dxy + dx²−y² − (dxz + dyz)/2 − dz² is +0.01, with z along the axis of Vzz. These counts move charge from anions to cations, so they compare only between sites with like neighbours, and to about 0.03 electron. A positive imbalance makes Vzz more positive, but uneven p orbitals, which aren't counted, often outweigh it.", "The gradient at Ir1, Ir2, Ir3 and Ir4 is less sure than the known error says.", "Where the asymmetry is near 1, Vzz's sign and axis say little."]}, "run_times": {"this_property": ["r²SCAN single point with electric field gradients (24 atoms, 100 k-points): 1.7 min on 4 vCPUs (Intel Xeon).", "r²SCAN single point (24 atoms, 100 k-points): 61 s on 16 vCPUs (Intel Xeon).", "Together these used 23 vCPU-minutes."]}}